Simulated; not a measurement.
{"material": "amorphous Zr₀.₈Ca₀.₂O₁.₈ on GaN", "family": "amorphous insulators on GaN and silicon carbide", "design": {"channel": "GaN", "host": "Zr", "guest": "Ca", "share": 0.2, "nitrogen": 0}, "what": "one cell of amorphous Zr₀.₈Ca₀.₂O₁.₈", "formula": "Ca7Zr28O63", "method": "Quenched from the melt with the learned potential PET-MAD, which also gave the vibrations, and relaxed with its cell in r²SCAN (our DFT code). The gap with vibrations is from one snapshot, so its difference from the gap at rest is noisy. A gap is at Γ. It passes over one filled level for every 20 anions, and up to as many empty ones that are spread over fewer than ten atoms. The optical permittivity is from r²SCAN in VASP.", "check_against_measurements": {"summary": "Barriers for holes were compared with 18 photoemission values from three groups, mostly of simple oxides on GaN. A change of insulator within one group's values was 0.63 eV off, against 1.03 eV for predicting no change, but among the metal oxides alone it was hardly better than predicting no change. Barriers for electrons failed the same check (1.6 eV off, no better than no change), and oxynitrides, the interface's own dipole and the other properties are unchecked.", "properties": {"barrier for holes": {"bar": "missed, with an error in a change of 0.63 eV, where 0.5 was allowed and predicting no change gives 1.03", "least_change_taken_as_resolved": "0.65 eV"}}, "failed": {"barrier for electrons": "an error in a change of 1.63 eV, against a bar of 0.50 and 1.60 for predicting no change"}}, "known_limit": "Against 12 measured cases on GaN and SiC, ten of this method's conduction edges were within about 0.8 eV, as often high as low. MgO's was about 3 eV too low, and that of an oxide of Al and Ti 1.5 eV too high. So a change in the barrier for electrons between insulators was no better than predicting none.", "caveats": ["By our own rule, a cell is partly crystallised if its cations' strongest Bragg peak is over half a perfect crystal's. Glassy ones have 0.15 to 0.4 of it, and some lie between.", "The hybrid's gaps of these glasses can miss those of real films by about 2 eV either way. Silica's is 9.9 eV against a measured 8.9 (Afanas'ev and Stesmans, 2000), and MgO's barriers on GaN are 2.3 eV for holes and 0.1 for electrons, against a measured 1.2 and 2.8 (Supardan and colleagues, 2019)."], "quench_ps": 13.8, "partly_crystallised": false, "density_g_cm3": 4.872, "optical_permittivity_zz": 4.222, "gap_ev": {"r2scan": 4.484, "hse06": 5.564, "dielectric_dependent_pbe0": 6.205, "dielectric_dependent_pbe0_with_vibrations": 6.017}, "cations": {"Ca": {"anions_around": 6.857, "median_bond_angstrom": 2.417}, "Zr": {"anions_around": 6.429, "median_bond_angstrom": 2.127}}, "largest_force_left_ev_angstrom": 0.048, "structure_from_learned_potential": {"lattice_angstrom": [[10.935, 0.0, 0.0], [0.0, 10.935, 0.0], [0.0, 0.0, 10.935]], "sites_fractional": [["Ca", 0.13, 0.8702, 0.2588], ["O", 0.6262, 0.6827, 0.6144], ["O", 0.1574, 0.2153, 0.8678], ["O", 0.5069, 0.2008, 0.7369], ["Zr", 0.6705, 0.9876, 0.3916], ["Zr", 0.2504, 0.4745, 0.5642], ["Zr", 0.1639, 0.1537, 0.3914], ["Zr", 0.6372, 0.2787, 0.0698], ["O", 0.8435, 0.0281, 0.9289], ["O", 0.634, 0.7532, 0.1119], ["O", 0.9671, 0.7799, 0.9042], ["Zr", 0.2587, 0.8312, 0.512], ["O", 0.0473, 0.2592, 0.2884], ["O", 0.4176, 0.9017, 0.081], ["O", 0.9544, 0.2113, 0.7784], ["Zr", 0.5423, 0.5572, 0.494], ["Zr", 0.8743, 0.1486, 0.2804], ["O", 0.2907, 0.4161, 0.1933], ["Ca", 0.7989, 0.7399, 0.2609], ["Zr", 0.7532, 0.785, 0.6794], ["O", 0.3661, 0.5097, 0.4031], ["O", 0.9204, 0.9843, 0.6876], ["O", 0.7939, 0.9685, 0.2546], ["O", 0.0899, 0.5864, 0.1706], ["Zr", 0.3005, 0.9397, 0.9299], ["Ca", 0.9408, 0.2992, 0.5762], ["O", 0.6704, 0.1628, 0.3075], ["O", 0.749, 0.2429, 0.654], ["Zr", 0.4465, 0.0729, 0.1586], ["Ca", 0.4537, 0.7161, 0.7573], ["Ca", 0.1825, 0.2506, 0.0958], ["O", 0.4715, 0.9256, 0.8405], ["O", 0.2766, 0.3953, 0.9498], ["O", 0.6994, 0.7497, 0.8548], ["Zr", 0.6382, 0.3545, 0.7682], ["Zr", 0.9986, 0.6283, 0.5072], ["O", 0.3426, 0.124, 0.9991], ["Zr", 0.6735, 0.2626, 0.4726], ["O", 0.2915, 0.7507, 0.3379], ["O", 0.1809, 0.6708, 0.6056], ["Zr", 0.1064, 0.0878, 0.7329], ["O", 0.5144, 0.9452, 0.292], ["O", 0.1261, 0.906, 0.6279], ["O", 0.3019, 0.072, 0.7481], ["O", 0.575, 0.6836, 0.355], ["Zr", 0.3545, 0.2422, 0.8446], ["Zr", 0.9135, 0.231, 0.9732], ["O", 0.1073, 0.9538, 0.8584], ["O", 0.5986, 0.0961, 0.0626], ["O", 0.6689, 0.9618, 0.7156], ["O", 0.5723, 0.0957, 0.5181], ["O", 0.2353, 0.9817, 0.4158], ["Zr", 0.4204, 0.478, 0.039], ["O", 0.2702, 0.2991, 0.4654], ["Zr", 0.3915, 0.3318, 0.3233], ["Zr", 0.9568, 0.9522, 0.5037], ["O", 0.8716, 0.5899, 0.3903], ["O", 0.602, 0.4678, 0.0966], ["O", 0.1258, 0.5202, 0.4151], ["O", 0.2745, 0.3663, 0.7174], ["O", 0.7847, 0.8619, 0.4943], ["O", 0.9658, 0.7996, 0.1358], ["O", 0.1725, 0.9304, 0.0728], ["O", 0.4151, 0.8678, 0.5938], ["O", 0.9966, 0.118, 0.0907], ["Zr", 0.6745, 0.6067, 0.9779], ["O", 0.4782, 0.2713, 0.1635], ["Zr", 0.2405, 0.5801, 0.2735], ["Ca", 0.6369, 0.9153, 0.9692], ["O", 0.0175, 0.0306, 0.3402], ["Zr", 0.9931, 0.6376, 0.0256], ["O", 0.816, 0.2774, 0.1321], ["Zr", 0.9942, 0.9365, 0.0141], ["O", 0.2671, 0.7791, 0.839], ["O", 0.4071, 0.5629, 0.6194], ["O", 0.8282, 0.0946, 0.4674], ["Zr", 0.7937, 0.0925, 0.7589], ["O", 0.4919, 0.5973, 0.9224], ["O", 0.5569, 0.382, 0.3874], ["Zr", 0.0986, 0.7665, 0.7675], ["O", 0.3777, 0.6315, 0.1459], ["O", 0.6307, 0.4243, 0.5958], ["O", 0.0125, 0.3843, 0.9866], ["O", 0.7293, 0.4856, 0.8502], ["O", 0.063, 0.4526, 0.646], ["O", 0.5096, 0.3375, 0.9209], ["O", 0.304, 0.1631, 0.2619], ["Ca", 0.9294, 0.4429, 0.2557], ["O", 0.0724, 0.1404, 0.557], ["O", 0.9271, 0.7133, 0.6607], ["Zr", 0.4835, 0.0213, 0.6786], ["O", 0.833, 0.3176, 0.3977], ["O", 0.0973, 0.5896, 0.8677], ["Zr", 0.4843, 0.7681, 0.2187], ["O", 0.7347, 0.2386, 0.8975], ["O", 0.0359, 0.7923, 0.4286], ["Zr", 0.1197, 0.41, 0.8274], ["O", 0.8347, 0.5822, 0.0872]]}, "structure_after_r2scan": {"lattice_angstrom": [[11.087, -0.015, 0.043], [-0.015, 10.884, 0.078], [0.043, 0.078, 10.855]], "sites_fractional": [["Ca", 0.1294, 0.8683, 0.2588], ["O", 0.6288, 0.6832, 0.6133], ["O", 0.1606, 0.2274, 0.8529], ["O", 0.5059, 0.2014, 0.7342], ["Zr", 0.6724, 0.9911, 0.384], ["Zr", 0.2529, 0.4814, 0.5645], ["Zr", 0.1611, 0.1536, 0.3917], ["Zr", 0.6452, 0.2679, 0.0901], ["O", 0.8328, 0.0194, 0.9345], ["O", 0.6319, 0.7515, 0.111], ["O", 0.9635, 0.7816, 0.9044], ["Zr", 0.2593, 0.8308, 0.5135], ["O", 0.0495, 0.2601, 0.2845], ["O", 0.4076, 0.8988, 0.0837], ["O", 0.9525, 0.1909, 0.7792], ["Zr", 0.5425, 0.5598, 0.4966], ["Zr", 0.8782, 0.1522, 0.2801], ["O", 0.2923, 0.4121, 0.1982], ["Ca", 0.7953, 0.7385, 0.2629], ["Zr", 0.7558, 0.786, 0.6779], ["O", 0.3664, 0.5055, 0.4042], ["O", 0.9002, 0.9593, 0.6847], ["O", 0.7936, 0.9779, 0.2452], ["O", 0.0943, 0.588, 0.1706], ["Zr", 0.2959, 0.9386, 0.929], ["Ca", 0.9396, 0.3021, 0.5866], ["O", 0.6753, 0.1758, 0.2955], ["O", 0.7495, 0.2388, 0.6584], ["Zr", 0.4369, 0.072, 0.1565], ["Ca", 0.4572, 0.7187, 0.7622], ["Ca", 0.1809, 0.2536, 0.0971], ["O", 0.4685, 0.9268, 0.8425], ["O", 0.2831, 0.3951, 0.9562], ["O", 0.6991, 0.7497, 0.8534], ["Zr", 0.6396, 0.35, 0.7748], ["Zr", 0.9999, 0.6285, 0.5066], ["O", 0.3338, 0.1239, 0.9985], ["Zr", 0.6757, 0.2654, 0.4735], ["O", 0.2916, 0.7498, 0.339], ["O", 0.1752, 0.6719, 0.6055], ["Zr", 0.1151, 0.0905, 0.7292], ["O", 0.5173, 0.9475, 0.2876], ["O", 0.1234, 0.9096, 0.6259], ["O", 0.3033, 0.0741, 0.7468], ["O", 0.5751, 0.6839, 0.3549], ["Zr", 0.3576, 0.2449, 0.8429], ["Zr", 0.9154, 0.2355, 0.9683], ["O", 0.1011, 0.9596, 0.8564], ["O", 0.5888, 0.0936, 0.0616], ["O", 0.6623, 0.9613, 0.7127], ["O", 0.5736, 0.0996, 0.5095], ["O", 0.2324, 0.9815, 0.4154], ["Zr", 0.4299, 0.4664, 0.0466], ["O", 0.2656, 0.2949, 0.4711], ["Zr", 0.3913, 0.3278, 0.3308], ["Zr", 0.9526, 0.9511, 0.5019], ["O", 0.8744, 0.5895, 0.3907], ["O", 0.6124, 0.4584, 0.0966], ["O", 0.1276, 0.5212, 0.416], ["O", 0.2925, 0.3836, 0.7208], ["O", 0.7817, 0.8599, 0.4824], ["O", 0.9622, 0.799, 0.1392], ["O", 0.1668, 0.9205, 0.0686], ["O", 0.4119, 0.8737, 0.5928], ["O", 0.0026, 0.1202, 0.079], ["Zr", 0.6778, 0.6026, 0.9771], ["O", 0.4759, 0.272, 0.1667], ["Zr", 0.2439, 0.5783, 0.2714], ["Ca", 0.6347, 0.9143, 0.9699], ["O", 0.0171, 0.0302, 0.3367], ["Zr", 0.9936, 0.6395, 0.028], ["O", 0.827, 0.28, 0.1342], ["Zr", 0.9877, 0.9365, 0.015], ["O", 0.2638, 0.7861, 0.8295], ["O", 0.4027, 0.5848, 0.6116], ["O", 0.8241, 0.0936, 0.4627], ["Zr", 0.7933, 0.0829, 0.7626], ["O", 0.4972, 0.5911, 0.9265], ["O", 0.5558, 0.3814, 0.3888], ["Zr", 0.0931, 0.7712, 0.7663], ["O", 0.3853, 0.6252, 0.1489], ["O", 0.6253, 0.4208, 0.6001], ["O", 0.0152, 0.3881, 0.9792], ["O", 0.731, 0.4864, 0.846], ["O", 0.0711, 0.4477, 0.6524], ["O", 0.5109, 0.3312, 0.9237], ["O", 0.2999, 0.1622, 0.2619], ["Ca", 0.9326, 0.4435, 0.2581], ["O", 0.0603, 0.1372, 0.5552], ["O", 0.9255, 0.7063, 0.6612], ["Zr", 0.485, 0.0227, 0.6771], ["O", 0.8373, 0.3195, 0.4037], ["O", 0.1023, 0.5996, 0.8722], ["Zr", 0.484, 0.7677, 0.2179], ["O", 0.7369, 0.2383, 0.9061], ["O", 0.0335, 0.7938, 0.4293], ["Zr", 0.1358, 0.4226, 0.8319], ["O", 0.8359, 0.5824, 0.0875]]}, "run_times": ["r²SCAN and HSE06 on the channel's crystal in our DFT code (4 atoms): 11 s on 16 vCPUs (Intel Xeon).", "melt, quench and vibrations of the glass with PET-MAD, 6 runs (98 atoms): 1,842 to 2,009 s each on 4 vCPUs (AMD EPYC).", "r²SCAN relaxation of the glass in our DFT code, 6 runs (98 atoms): 168 to 707 s each on 16 vCPUs (AMD EPYC, Intel Xeon).", "levels of the glass in our DFT code, once with HSE06 and twice with dielectric-dependent PBE0, 6 runs (98 atoms): 200 to 255 s each on 16 vCPUs (AMD EPYC).", "melt and quench of the insulator on the channel with PET-MAD, 10 runs (289 atoms): 650 to 1,430 s each on 16 vCPUs (AMD EPYC, Intel Xeon).", "r²SCAN relaxation of the stack in our DFT code, 10 runs (379 atoms): 449 to 1,597 s each on 16 vCPUs (AMD EPYC, Intel Xeon)."]}